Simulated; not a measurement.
{"formula": "Y2PdAl3", "space_group": "P6_3/mmc", "property": "electric field gradients and quadrupole couplings", "method": {"name": "r²SCAN", "program": "our DFT code", "known_error": "In our tests on 74 crystals, 83 quadrupole couplings of various elements lay typically 10% from the measured ones, and within 25% four times in five, though small ones can be far off."}, "notes": ["The gradients are for atoms at rest. Vzz is the tensor's principal value of largest size. A coupling is the size of eQVzz/h, for the isotope's tabulated quadrupole moment Q (Stone, IAEA, INDC(NDS)-0833, 2021).", "The gradient at Pd is what is left of large parts that cancel. In our repeats of gradients over 0.3 × 10²¹ V/m² that passed our other checks, our DFT code's and VASP's sizes differed by over a quarter at 3 of 36 sites of Pd and 12 of 55 of Pt."], "caution": "Some of these results are doubtful; see the notes after them.", "structure": {"cell": {"a": 5.554, "c": 8.775}, "sites": [["Y", "4f", "1/3", "2/3", 0.066], ["Pd", "2a", 0, 0, 0], ["Al", "6h", 0.8337, 0.6674, 0.25]], "relaxed_in": "r²SCAN", "starting_structure": "a calculated one from the Alexandria database"}, "values": {"sites": {"Y": {"Vzz_1e21_V_per_m2": 3.27, "asymmetry": 0.0}, "Pd": {"Vzz_1e21_V_per_m2": 0.69, "asymmetry": 0.0, "isotope": "105Pd", "quadrupole_coupling_size_MHz": 11.0, "highest_NQR_line_MHz": 3.3}, "Al": {"Vzz_1e21_V_per_m2": 1.39, "asymmetry": 0.44, "Vzz_axis": "at right angles to c", "isotope": "27Al", "quadrupole_coupling_size_MHz": 4.93, "highest_NQR_line_MHz": 1.43}}}, "ground_state": {"method": "r²SCAN", "program": "our DFT code", "energy_above_hull_meV_per_atom": 28, "magnetic_order": "none"}, "notes_on_the_results": {"notes": ["By Löwdin's projections, Al's p orbital along the axis of Vzz holds 0.68 electrons, and the two across it 0.87 each on average. These counts move charge from anions to cations, so they compare only between sites with like neighbours, and to about 0.03 electron. In our tests an imbalance of under 0.2 electron followed the gradient poorly.", "At Y and Pd, a coarser mesh of k-points may change the gradient by up to a quarter, or by 0.04 × 10²¹ V/m² where it is small."]}, "run_times": {"this_property": ["Our DFT code, r²SCAN single point with electric field gradients (12 atoms, 1,152 k-points): 7 s on 16 vCPUs (AMD EPYC).", "Our DFT code, r²SCAN single point with electric field gradients (12 atoms, 486 k-points): 11 s on 4 vCPUs (AMD EPYC).", "Our DFT code, r²SCAN single point (12 atoms, 486 k-points): 15 s on 4 vCPUs (AMD EPYC).", "Together these used 3.6 vCPU-minutes."]}}